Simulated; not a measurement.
{"formula": "C12H12N2O7", "space_group": "P2_12_12", "property": "orbital make-up of the electronic states", "method": {"name": "r²SCAN+rVV10, with Löwdin's projections of the states", "program": "our DFT code", "known_error": "In our tests on 61 crystals, our DFT code and VASP agreed within 0.05 eV on a centre and 1 point on a share nine times in ten, but another choice of orbitals often changes a share by 10 to 60% of itself, and typically moves a centre by 0.1 eV, or by 0.3 for an early metal's d and 0.7 for a metal's p."}, "notes": ["Our DFT code projects the states on free atoms' orbitals, made orthogonal by Löwdin's method, and our own script averages over energy, so counts and shares are approximate.", "A shell's centre is the mean energy of the middle 80% of its filled states, over all its element's atoms, and its marks are the means around their 10% and 90% points. Its count includes its share of the bonds, so a formally empty shell has one too.", "Energies are from the valence-band top, and states are counted down to −12 eV. A shell may have gaps between its marks, so its centre is a mean and needn't be a level. Weight in a distant band can pull a mark far out, and the centre too.", "The shares of the highest filled and the lowest empty state are means over any states that are degenerate with them. Those within 0.3 eV can differ, since a flatter band nearby can outweigh that state.", "The rest of the states lies in shells that aren't named, such as most elements' outer s, or in no orbital, as between the atoms.", "The remaining notes are on the crystal's structure and ground state.", "In a crystal of molecules, the gap in r²SCAN+rVV10 was typically 35 to 45% narrower than by G₀W₀ in our tests."], "caution": "Some of these results are doubtful; see the notes after them.", "values": {"filled_shells": {"C 2p": {"electrons_per_atom": 2.6, "centre_eV": -5.48, "lower_mark_eV": -10.3, "upper_mark_eV": -1.2}, "H 1s": {"electrons_per_atom": 0.6, "centre_eV": -6.85, "lower_mark_eV": -10.4, "upper_mark_eV": -4.0}, "O 2p": {"electrons_per_atom": 4.7, "centre_eV": -3.73, "lower_mark_eV": -8.2, "upper_mark_eV": -0.9}, "N 2p": {"electrons_per_atom": 3.6, "centre_eV": -6.73, "lower_mark_eV": -11.3, "upper_mark_eV": -2.0}}, "shares_within_0.3_eV_of_the_valence_band_top_percent": {"C 2p": 49, "O 2p": 34, "N 2p": 16, "the rest": 1}, "shares_within_0.3_eV_of_the_conduction_band_bottom_percent": {"C 2p": 78, "O 2p": 15, "N 2p": 2, "the rest": 5}, "shares_of_the_highest_filled_state_percent": {"C 2p": 50, "O 2p": 33, "N 2p": 16, "the rest": 1}, "shares_of_the_lowest_empty_state_percent": {"C 2p": 78, "O 2p": 15, "N 2p": 1, "H 1s": 1, "the rest": 5}}, "structure": {"cell": {"a": 7.37, "b": 23.001, "c": 3.553}, "sites": [["C", "4c", 0.0188, 0.3841, 0.0934], ["C", "4c", 0.0015, 0.676, 0.1971], ["C", "4c", 0.1225, 0.5778, 0.1435], ["C", "4c", 0.1931, 0.1524, 0.6097], ["C", "4c", 0.191, 0.4047, -0.0705], ["C", "4c", 0.1724, 0.6923, 0.3517], ["H", "4c", 0.0613, 0.1624, 0.4928], ["H", "4c", 0.0937, 0.9826, 0.3767], ["H", "4c", 0.1148, 0.5322, 0.0671], ["H", "4c", 0.119, 0.0651, 0.6718], ["H", "4c", 0.1967, 0.7366, 0.4394], ["H", "4c", 0.2576, 0.3253, -0.0013], ["O", "2a", 0, 0, 0.5404], ["O", "4c", 0.1276, 0.2879, 0.1505], ["O", "4c", 0.1826, 0.8648, 0.1052], ["O", "4c", 0.2146, 0.4553, 0.8286], ["N", "4c", 0.219, 0.096, 0.7141]], "relaxed_in": "r²SCAN+rVV10", "starting_structure": "a measured one from the Crystallography Open Database"}, "ground_state": {"method": "r²SCAN+rVV10", "program": "our DFT code", "energy_above_hull_meV_per_atom": 173, "magnetic_order": "none"}, "notes_on_the_results": {"notes": ["What a shell has below the lowest energy that is counted, as in the 2s bands of N, O and F, is left out, so its count can be short. That limit may run through a band here, so the marks and centres of C 2p, H 1s and N 2p may depend on it.", "The remaining notes are on the crystal's structure and ground state.", "The crystal's relaxation moved far from the starting structure."]}, "run_times": {"this_property": ["Our DFT code, r²SCAN+rVV10 single point with density of states (66 atoms, 84 k-points, 384-point k-mesh for the density of states): 6.0 min on 16 vCPUs (Intel Xeon)."]}}